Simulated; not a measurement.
{"formula": "CdAs2", "space_group": "P2_1/c", "property": "band gap", "method": {"name": "HSE06, without phonons or spin–orbit coupling, but for the values that name the coupling", "program": "dft"}, "notes": ["The change that spin–orbit coupling makes to the gap is from HSE06 made self-consistent with it."], "caution": "The crystal's structure or ground state is in some doubt; see the notes after the results.", "structure": {"cell": {"a": 9.915, "b": 7.981, "c": 8.391, "beta": 102.24}, "sites": [["Cd", "4e", 0.0718, 0.2465, 0.3889], ["Cd", "4e", 0.3924, 0.6008, 0.2264], ["As", "4e", 0.0872, 0.7396, 0.9001], ["As", "4e", 0.2359, 0.5162, 0.4412], ["As", "4e", 0.2476, 0.5083, 0.9283], ["As", "4e", 0.3741, 0.567, 0.7145]], "relaxed_in": "r²SCAN+rVV10", "starting_structure": "a guess, made by putting other elements into another crystal's structure, and relaxing or resizing it with learned potentials"}, "values": {"band_gap_eV": 0.64, "gap_type": "direct", "valence_top_at": "Γ", "conduction_bottom_at": "Γ", "least_direct_gap_eV": 0.64, "band_gap_with_spin_orbit_eV": 0.62, "least_direct_gap_with_spin_orbit_eV": 0.62}, "measured": ["Measured on CdAs2 (tetragonal, I4122): band gap 1.0 eV.", "Measured on CdAs2 (I4122): band gap 1.0 eV (approximate value, crystalline).", "Measured on CdAs2 (I4122): band gap 1.0 eV (298 K)."], "ground_state": {"method": "r²SCAN+rVV10", "program": "dft", "energy_above_hull_meV_per_atom": 24, "band_gap_eV": 0.23, "magnetic_order": "none"}, "notes_on_the_results": {"notes": ["The remaining notes are on the crystal's structure and ground state.", "The crystal lies 24 meV per atom above another structure of this formula, one from the Materials Project in space group I4_122."], "on_the_method": {"known_error": "In our tests on 27 semiconductors to which it gave under 1 eV, HSE06 missed the measured gap by 0.2 eV on average."}}, "run_times": {"this_property": ["HSE06 single point with band energies, 2 runs (24 atoms, 24 k-points): 58 s (bands at 2 k-points) and 80 s (bands at 5 k-points) on 32 vCPUs (AMD EPYC).", "HSE06 single point with band energies, 2 runs (24 atoms, 8 k-points): 54 s (bands at 2 k-points) and 94 s (bands at 5 k-points) on 16 vCPUs (AMD EPYC).", "r²SCAN+SOC single point with band energies (24 atoms, 24 k-points, with a search for the band edges over many further k-points): 57 s on 16 vCPUs (AMD EPYC).", "HSE06+SOC single point (24 atoms, 8 k-points): 2.3 min on 32 vCPUs (AMD EPYC).", "HSE06+SOC single point with band energies (24 atoms, 8 k-points, bands at 5 k-points): 17 min on 32 vCPUs (Intel Xeon).", "r²SCAN single point (24 atoms, 18 k-points): 31 s on 4 vCPUs (AMD EPYC).", "r²SCAN single point (24 atoms, 60 k-points): 23 s on 16 vCPUs (AMD EPYC).", "r²SCAN single point with band energies, 2 runs (24 atoms, 40 k-points): 22 s (bands at 20 k-points) and 44 s (bands at 96 k-points) on 16 vCPUs (AMD EPYC).", "Together these used 13 vCPU-hours."]}}